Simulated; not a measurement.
{"formula": "In2HfSe3", "space_group": "P2_1/m", "property": "spin–orbit splittings at the band edges", "method": {"name": "r²SCAN with spin–orbit coupling", "program": "dft", "known_error": "In our tests on 11 semiconductors with no atom heavier than tellurium, r²SCAN's split-off energies were typically 5% under the measured ones (in Carrier and Wei, arXiv:cond-mat/0403409), while its gaps are usually too narrow, and its spin splittings have had only one test against measurement (Sakano et al., arXiv:1205.3005)."}, "notes": ["The bands, and so the gap, were made self-consistent with spin–orbit coupling, with no atom moved.", "The crystal has an inversion, which with time reversal keeps every level twofold, so no band's spins are split.", "Coordinates of k are in the reciprocal axes of the conventional cell."], "caution": "The crystal's structure or ground state is in some doubt; see the notes after the results.", "values": {"r²SCAN_gap_without_the_coupling_eV": 0.12, "r²SCAN_gap_with_the_coupling_eV": 0.09, "valence_top_at": "near k = (0.21, 0, −0.52)", "conduction_bottom_at": "near k = (0.5, 0.46, −0.5)", "valence_spin_splitting_meV": 0, "valence_spin_splitting_coefficient_α_eV_Å": 0, "conduction_spin_splitting_meV": 0, "conduction_spin_splitting_coefficient_α_eV_Å": 0}, "structure": {"cell": {"a": 9.223, "b": 3.823, "c": 9.285, "beta": 100.01}, "sites": [["In", "2e", 0.0029, 0.25, 0.1811], ["In", "2e", 0.7529, 0.25, 0.5551], ["Hf", "2e", 0.4044, 0.25, 0.8272], ["Se", "2e", 0.1468, 0.25, 0.6587], ["Se", "2e", 0.4979, 0.25, 0.3292], ["Se", "2e", 0.679, 0.25, -0.0015]], "relaxed_in": "r²SCAN+rVV10", "starting_structure": "a guess, made by putting other elements into another crystal's structure, and relaxing or resizing it with learned potentials"}, "ground_state": {"method": "r²SCAN+rVV10", "program": "dft", "energy_above_hull_meV_per_atom": 47, "magnetic_order": "none"}, "notes_on_the_results": {"notes": ["Without the coupling, neither edge is a threefold level that lies clear of the other bands, so no split-off energy is given.", "The remaining notes are on the crystal's structure and ground state.", "The crystal's relaxation moved far from the starting structure.", "In r²SCAN+rVV10, a gap as narrow as this crystal's is often half the real one, or less."]}, "run_times": {"this_property": ["r²SCAN single point, 2 runs (12 atoms): 21 s (30 k-points) and 21 s (120 k-points) on 4 vCPUs (Intel Xeon).", "r²SCAN single point with band energies, 2 runs (12 atoms, 72 k-points): 10 s (bands at 136 k-points) and 22 s (bands at 43 k-points) on 16 vCPUs.", "r²SCAN single point with band energies (12 atoms, 72 k-points, bands at 26 k-points): 33 s on 4 vCPUs (Intel Xeon).", "r²SCAN+SOC single point with band energies (12 atoms, 48 k-points, with a search for the band edges over many further k-points): 30 s on 16 vCPUs (Intel Xeon).", "Together these used 22 vCPU-minutes."]}}